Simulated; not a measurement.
{"formula": "SmAgS2", "space_group": "P4_32_12", "property": "electric field gradients and quadrupole couplings", "method": {"name": "r²SCAN", "program": "our DFT code", "known_error": "In our tests on 74 crystals, 83 quadrupole couplings of various elements lay typically 10% from the measured ones, and within 25% four times in five, though small ones can be far off."}, "notes": ["The gradients are for atoms at rest. Vzz is the tensor's principal value of largest size. A coupling is the size of eQVzz/h, for the isotope's tabulated quadrupole moment Q (Stone, IAEA, INDC(NDS)-0833, 2021). A site's number counts its element's sites in the structure's order.", "Any hyperfine field from the 4f moments of Sm is left out.", "The remaining notes are on the crystal's structure and ground state.", "Sm is calculated as trivalent, with its 4f electrons held in the core, so their moment and levels are left out. Its PAW file is pslibrary's, regenerated with an added f projector that was set by agreement with VASP.", "Sm's empty 4f level may really lie below the conduction band, and narrow the gap.", "r²SCAN puts Cu's and Ag's filled d levels too high, so such a compound's gap is typically 0.6 to 1.1 eV too narrow, and can close."], "caution": "Some of these results are doubtful; see the notes after them.", "values": {"sites": {"Ag": {"Vzz_1e21_V_per_m2": -13.1, "asymmetry": 0.77}, "Sm": {"Vzz_1e21_V_per_m2": null}, "S1": {"Vzz_1e21_V_per_m2": 5.99, "asymmetry": 0.08, "Vzz_axis": "towards a neighbouring Ag", "isotope": "33S", "quadrupole_coupling_size_MHz": 10.1, "highest_NQR_line_MHz": 5.03}, "S2": {"Vzz_1e21_V_per_m2": 3.89, "asymmetry": 0.81, "Vzz_axis": "at 14° to its shortest bond (to Ag)", "isotope": "33S", "quadrupole_coupling_size_MHz": 6.53, "highest_NQR_line_MHz": 3.6}}}, "structure": {"cell": {"a": 7.769, "c": 12.74}, "sites": [["Ag", "8b", 0.0169, 0.258, 0.3054], ["Sm", "8b", 0.001, 0.2499, 0.8724], ["S", "8b", 0.0259, 0.2248, 0.6518], ["S", "8b", 0.0328, 0.2825, 0.0929]], "relaxed_in": "r²SCAN", "starting_structure": "a calculated one from the Materials Project"}, "ground_state": {"method": "r²SCAN", "program": "our DFT code", "energy_above_hull_meV_per_atom": 4, "magnetic_order_without_4f_moments": "none"}, "notes_on_the_results": {"notes": ["In 10²¹ V/m², Vzz comes out as −2.35 (asymmetry 0.82) at Sm. That isn't given as a value, since the 4f electrons are frozen as a round shell, which leaves out their own gradient.", "By Löwdin's projections, S1's p orbital along the axis of Vzz holds 1.59 electrons, and the two across it 1.64 each on average; S2's p orbital along the axis of Vzz holds 1.61 electrons, and the two across it 1.64 each on average. These counts move charge from anions to cations, so they compare only between sites with like neighbours, and to about 0.03 electron. In our tests an imbalance of under 0.2 electron followed the gradient poorly.", "Where the asymmetry is near 1, Vzz's sign and axis say little.", "The remaining notes are on the crystal's structure and ground state.", "The crystal's relaxation began in space group P2_1 with 32 atoms in the primitive cell, and ended within 0.03 Å of the higher symmetry of space group P4_32_12."]}, "run_times": {"this_property": ["Our DFT code, r²SCAN single point with electric field gradients (32 atoms, 60 k-points): 51 s on 16 vCPUs (AMD EPYC).", "Our DFT code, r²SCAN single point (32 atoms, 60 k-points): 58 s on 16 vCPUs (AMD EPYC).", "Together these used 29 vCPU-minutes."]}}